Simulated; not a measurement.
{"formula": "HAsO3", "space_group": "P2_1/c", "property": "band gap", "method": {"name": "HSE06, without phonons or spin–orbit coupling, but for the values that name the coupling", "program": "dft", "known_error": "In our tests on crystals other than halides to which it gave 4 to 6 eV, HSE06 missed 14 measured band gaps by 0.4 eV on average, nearly always too narrow, and 28 edges of absorption by as much, either way."}, "notes": ["HSE06's band edges were sought on its k-mesh, at points where the ground state's bands lie at or near their edges, and where its own levels pointed to a narrower gap. So a place that symmetry doesn't fix is usually taken from those bands, and is only rough.", "Coordinates of k are in the reciprocal axes of the conventional cell."], "values": {"band_gap_eV": 5.76, "gap_type": "indirect", "valence_top_at": "near k = (0.57, 0, −0.28)", "conduction_bottom_at": "Γ", "least_direct_gap_eV": 5.85, "least_direct_gap_at": "Γ", "band_gap_with_spin_orbit_eV": 5.76}, "structure": {"cell": {"a": 6.104, "b": 8.129, "c": 5.019, "beta": 111.29}, "sites": [["H", "4e", 0.1501, 0.0736, 0.2473], ["As", "4e", 0.2553, 0.6881, 0.9087], ["O", "4e", 0.0592, 0.6974, 0.5177], ["O", "4e", 0.2437, 0.0213, 0.4306], ["O", "4e", 0.4455, 0.7044, 0.2854]], "relaxed_in": "r²SCAN+rVV10", "starting_structure": "a calculated one from the Alexandria database"}, "ground_state": {"method": "r²SCAN+rVV10", "program": "dft", "energy_above_hull_meV_per_atom": 35, "band_gap_eV": 4.44, "magnetic_order": "none"}, "notes_on_the_results": {"notes": ["Spin–orbit coupling doesn't change the gap in r²SCAN on this structure, and so is taken not to change HSE06's."]}, "run_times": {"this_property": ["HSE06 single point with band energies (20 atoms, 24 k-points, bands at 6 k-points): 11 s on 16 vCPUs (AMD EPYC 9R45).", "r²SCAN single point (20 atoms, 40 k-points): 12 s on 4 vCPUs (Intel Xeon).", "r²SCAN single point (20 atoms, 168 k-points): 10 s on 16 vCPUs (Intel Xeon).", "r²SCAN single point with band energies (20 atoms, 40 k-points, bands at 99 k-points): 13 s on 16 vCPUs (Intel Xeon).", "r²SCAN single point with band energies, 2 runs (20 atoms, 40 k-points): 13 s (bands at 10 k-points) and 25 s (bands at 32 k-points) on 4 vCPUs (Intel Xeon).", "r²SCAN+SOC single point with band energies (20 atoms, 40 k-points, with a search for the band edges over many further k-points): 29 s on 16 vCPUs (Intel Xeon).", "Together these used 20 vCPU-minutes.", "Of these, the runs added for a study of the band edges with spin–orbit coupling (methods run: r²SCAN, r²SCAN+SOC) used 17 vCPU-minutes.", "A calculation may also rest on runs that weren't added for it."]}}